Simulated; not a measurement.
{"title": "A matched pair for the selective deposition of Ru: Ru(tmm)(CO)₃, with SiH₃(nBu) as the inhibitor, on TiN(100) and on Si₃N₄", "precursor": "Ru(tmm)(CO)₃ [tricarbonyl(trimethylenemethane)ruthenium]", "inhibitor": "SiH₃(nBu) [butylsilane]", "series": ["Selective deposition: Ru(tmm)(CO)₃ [tricarbonyl(trimethylenemethane)ruthenium], after each inhibitor, on two surfaces. The first is bare TiN(100), and the second is amorphous Si₃N₄ with 4.3 NH₂ and 4.3 NH per nm²"], "method": "Plane-wave PAW DFT, on periodic slabs. Learned potentials quenched any glass and proposed the poses and paths, and r²SCAN+rVV10 refined the lowest, so it gives the structures, bond lengths and charges. The other functionals' energies are single points on those structures, with hybrids only where the slab has a gap. A lower pose or path may exist, and only a few sorts of first reaction were searched. On a layer those were up to three sorts at what is left of the surface, and one attack on the inhibitor.", "known_errors": "Such calculations failed our test of whether they predict a measured selectivity. A kinetic rule, which we fixed beforehand, turned their energies into a call of growth on one surface, on the other, or with no selectivity. It was right for 22 of 50 published cases (44%), where always saying “no selectivity” is right for 25. Of the 25 selective cases it got 6 and had 3 backwards, and it called 9 of the other 25 selective. Where all the functionals agreed it was right for 19 of 38. On 24 further cases it got 11, as does that same guess. This tests the slabs, the energies and that rule together, and says nothing of any one energy's accuracy. The simpler comparisons of rates that are given here weren't tested themselves, and neither they nor the methods' agreement should be read as a forecast of whether or where a film grows. Each surface is one small, ideal patch, which is taken to stay as it is. A rate is that of the most reactive site that was found, however scarce, so a face with few such sites can seem as reactive as one with many. Steps, grain boundaries, dirt, later reactions, the precursor's decomposition in the gas and the growth of nuclei are left out, so a ratio of first steps' rates isn't a film's selectivity. This method's transition states missed our check against measurements: r²SCAN+rVV10 put 18 of 19, mostly of small molecules on silicon and metals, lower against the gas than experiments do, and was off by 0.38 eV on average (76% of their mean size, or 3.7 decades in a rate at 250 °C), and rev-vdW-DF2 by 0.30 eV (59%). A second check judged r²SCAN+rVV10's mean errors by pass marks that we fixed beforehand. Its measurements are mostly of small molecules, and its desorptions mostly of weakly bound ones, near 200 K. The 55 free-energy barriers to desorption from metals were 22% off, mostly too high, which passes, but is no better than guessing one value for all (rev-vdW-DF2 was 30% off, mostly too low, and misses). Without Au and Ag r²SCAN+rVV10's error is 32%, which would miss. The 31 on bare oxides and graphite were 18% off, which passes (rev-vdW-DF2 was 29% off, and misses). The 20 prefactors of desorption were 1.5 decades off, mostly too high, which only just passes, but is no better than guessing one value for all. The 16 free-energy barriers to a first reaction on metals were 26% off, mostly too low, which misses (rev-vdW-DF2 was 26% off, mostly too low, and misses). The 14 free-energy barriers to a layer's decomposition on metals were 51% off, mostly too high, which misses, and is no better than guessing one value for all (rev-vdW-DF2 was 50% off, and misses). The worst was four times too high, in a perfect layer that left its fragments no free site, and 3 more layers gave no value. The 10 chances that a precursor reacts at a collision were 4.2 decades off, too high in 8, which misses, and is no better than guessing one value for all (rev-vdW-DF2 was 4.0 decades off, too high in 8, and misses). About half of those references are our estimates from the dose that saturates a face, whereas the calculation is for its best site. The 12 chances that H₂ or CH₄ reacts at a collision with a metal were 1.6 decades off, too high in 12, which passes (rev-vdW-DF2 was 1.0 decades off, too high in 10, and passes). The 43 full layers' densities were 27% off, which misses. On metals the outcome was right for 42 of 43 molecules that react on heating, and 18 of 27 that leave whole, which misses. Another 5 of its slowest cases hadn't ended. No rate was checked for a precursor of Mo, Ru or Hf, on a native oxide, or for any precursor on a layer. The Si₃N₄ slab isn't in its lowest form. The values here count from the slab as it was prepared, unless they say otherwise.", "definitions": "Energies are electronic ones, in eV, with no zero-point term. A binding energy, a top and a reaction energy count from the surface and the molecule apart, and are negative where they lie lower. A reaction's top is its highest saddle, or what stands in for one, and its products may lie higher still. Its barrier is that top above the whole molecule's bound state, as it's given. No barrier was searched between that state and the gas or a path's start, so the desorption barrier is taken as the binding's size. A reaction's values are those of the site where its path was followed, and its product may lie lower at another. A table of the fastest reaction's rates takes each method's own fastest at each temperature. But on a layer each reaction's way in from the gas was followed too, and gives the top where it's the harder step. A star marks what is bound to the surface, and ·H a molecule or ligand that has taken up a hydrogen.", "rates": {"about": "Rates are by transition-state theory, from each named method's energies on r²SCAN+rVV10's structures, with a value for each temperature. The spread is the range of the methods' logarithms. rev-vdW-DF2 and optB88-vdW are close kin, so their agreement shows little. Gases are ideal, with their translation, rigid rotation, symmetry number and spin. Calculated vibrations are r²SCAN+rVV10's harmonic ones, of the whole molecule and of the surface's light atoms that it engages. A small imaginary one counts as real, and any under 50 cm⁻¹ is raised to that. Estimated vibrations come from a rule of ours, which turns a gas's rigid motions into soft vibrations and is fitted to calculated ones, so their prefactors are only typical ones. On 919 calculated states, most of them outside that fit, it misses the free energy's thermal part by 12% on average (about 13-fold in a rate at 280 °C), and by far more with bulky ligands, so it's shifted to match a like calculated state where there is one. For a bulky precursor that is bonded or reacting on an insulator's layer, that shift instead comes from fits of ours to how tightly its structure is held, made on about 4,000 calculated states. With each face left out in turn, they miss those states' thermal part by 5% on average (about threefold in a rate at 250 °C). They're less sure in the most crowded states, and at a top that is no saddle. On a conductor's layer the same fits are used, and are less sure, since they were made on insulators. They're corrected there by half of their mean miss on the clean face, for that precursor or else for others. Every site is taken to cover 0.2 nm², to match the calculated one, to ignore its neighbours and to trap each molecule that strikes it while it's empty. Desorption follows from that by detailed balance. “At once” marks a constant over kT/h, about 10¹³ s⁻¹, where this theory fails and no spread is given. A reaction's rate is how fast an unreacted site is converted for good, if that were its only reaction. A product can fall back until its by-product leaves, or until a further step uses it up, which is assumed to take a second. Only the time that a site spends unreacted is counted, so a rate can exceed that step's. An H atom that splits off an arriving molecule on a metal is assumed not to return. The rate includes the wait for a molecule, so it can't exceed the collisions, and methods that all reach that limit may still differ on the barrier. Tunnelling, other conformers and a weakly bound molecule's free gliding are left out, so the spread isn't the whole error. These are single steps on an ideal face, and not rates of growth.", "celsius": [150, 250, 350], "pressures_Pa": {"precursor": 10, "inhibitor": 100}}, "surfaces": {"TiN(100)": {"is": "bare TiN(100)", "work_function_eV": {"r²SCAN+rVV10": 2.79}}, "Si₃N₄": {"is": "amorphous Si₃N₄ with 4.3 NH₂ and 4.3 NH per nm²", "note": "This is one patch of 1.2 nm² of one glass, whose sites differ from each other and from other patches'. Its top has tetrahedra that share an edge, which may be unusually reactive.", "slab's_band_edges_from_the_vacuum_eV": {"r²SCAN+rVV10": {"highest_filled": -4.53, "lowest_empty": -0.76}, "HSE06-D3(BJ)": {"highest_filled": -5.15, "lowest_empty": -0.75}}}}, "precursor_on_the_clean_surfaces": {"TiN(100)": {"cell": "1.16 nm², 104 atoms before the gas, 3×3 k-points and 540 eV", "whole_molecule": {"held_by": "2 bonds between its C and the face's Ti and 3 bonds between its O and the face's Ti", "shortest_distances_Å": {"its C to the face's Ti": 2.13, "its O to the face's Ti": 2.13}, "its_most_stretched_bond": "C–O, by 8%", "bader_charge_of_the_bound_molecule_e": -1.15, "binding_energy_eV": {"r²SCAN+rVV10": -1.53, "rev-vdW-DF2": -1.04, "optB88-vdW": -1.26, "spread": "0.49 eV (32%)"}, "vibrations": "calculated", "desorption": {"log10_prefactor_per_second_at_250_C": 19.3, "log10_rate_constant_per_second": {"r²SCAN+rVV10": [1.7, 5.1, 7.4], "rev-vdW-DF2": [7.6, 9.9, 11.4], "optB88-vdW": [5.0, 7.8, 9.6], "spread": [5.9, 4.8, 4.0]}}}, "fastest_reaction_by_r²SCAN+rVV10_at_250_C": {"equation": "Ru(tmm)(CO)₃ → Ru(tmm)(CO)₂* + CO*", "doubts": ["Some of these results are doubtful; see the notes after them."], "sort": "scission of its Ru–CO bond", "lengths_at_its_top_Å": {"Ru–C, parting": 2.74}, "bader_charge_of_the_gas's_atoms_at_its_end_e": -1.15, "reaction_energy_eV": {"r²SCAN+rVV10": -1.75, "rev-vdW-DF2": -1.32, "optB88-vdW": -1.57, "spread": "0.43 eV (25%)"}, "vibrations": "calculated", "log10_prefactor_per_second_at_250_C": 13.1, "notes_on_the_results": {"doubts": ["By r²SCAN+rVV10 at 250 °C its product mostly falls back, so its rate rests on the assumed further step, and would be higher if that is quicker, as when its parts move apart on the metal or one of them desorbs.", "Its reaction energy is that of a lower form of the product, to which no way was calculated."]}}, "other_reactions": [{"equation": "Ru(tmm)(CO)₃ → RuC₇H₆O₃*, with new covalent bonds", "r²SCAN+rVV10": {"reaction_energy_eV": -1.32}, "notes_on_the_results": {"doubts": ["At 250 °C its product mostly falls back."]}}, {"equation": "Ru(tmm)(CO)₃ → C₇H₅O₃Ru* + H*, by C–H scission, with the H going to the face's N", "r²SCAN+rVV10": {"reaction_energy_eV": 0.11}, "notes_on_the_results": {"doubts": ["At 250 °C its product mostly falls back."]}}]}, "Si₃N₄": {"cell": "1.16 nm², 105 atoms before the gas, 1×1 k-points and 540 eV", "whole_molecule": {"held_by": "no bond or hydrogen bond, going by distances", "shortest_distances_Å": {"its H to the face's N": 2.42}, "bader_charge_of_the_bound_molecule_e": -0.03, "binding_energy_eV": {"r²SCAN+rVV10": -0.68, "rev-vdW-DF2": -0.58, "optB88-vdW": -0.78, "HSE06-D3(BJ)": -0.76, "ωB97M-V": -0.72, "spread": "0.20 eV (29%)"}, "vibrations": "calculated", "desorption": {"log10_prefactor_per_second_at_250_C": 17.0, "log10_rate_constant_per_second": {"r²SCAN+rVV10": [10.3, 11.6, 12.4], "rev-vdW-DF2": [11.5, 12.6, "at once"], "optB88-vdW": [9.1, 10.6, 11.7], "HSE06-D3(BJ)": [9.3, 10.8, 11.8], "ωB97M-V": [9.8, 11.2, 12.1], "spread": [2.4, 2.0, null]}}}, "fastest_reaction_by_r²SCAN+rVV10_at_250_C": {"equation": "Ru(tmm)(CO)₃ → Ru(tmm)(CO)₂* + CO", "sort": "loss of its CO to the gas", "lengths_at_its_top_Å": {"Ru–C, parting": 2.59, "Ru–N, forming": 2.79}, "reaction_energy_with_the_by_product_in_the_gas_eV": {"r²SCAN+rVV10": 0.4, "rev-vdW-DF2": 0.5, "optB88-vdW": 0.27, "HSE06-D3(BJ)": 0.17, "ωB97M-V": 0.06, "spread": "0.44 eV (110%)"}, "desorption_barrier_of_the_by_product_eV": {"r²SCAN+rVV10": 0.23, "rev-vdW-DF2": 0.2, "optB88-vdW": 0.27, "HSE06-D3(BJ)": 0.23, "ωB97M-V": 0.22, "spread": "0.07 eV (30%)"}, "vibrations": "calculated", "log10_prefactor_per_second_at_250_C": 13.0}, "other_reactions": [{"equation": "N–H* + Ru(tmm)(CO)₃ → N–Ru(CO)₃(tmm·H)*", "doubts": ["Some of these results are doubtful; see the notes after them."], "r²SCAN+rVV10": {"reaction_energy_eV": -0.41}, "notes_on_the_results": {"doubts": ["At 250 °C its product mostly falls back.", "Its saddle is very loose, or another motion's.", "Its reaction energy is that of a lower form of the product, to which no way was calculated."]}}, {"equation": "Ru(tmm)(CO)₃ → RuC₇H₆O₃(NH₂)*, with what it took from the face in brackets", "r²SCAN+rVV10": {"reaction_energy_eV": -0.61}}]}}, "inhibitor_on_the_clean_surfaces": {"TiN(100)": {"cell": "1.16 nm², 104 atoms before the gas, 3×3 k-points and 510 eV", "whole_molecule": {"held_by": "1 bond between its Si and the face's N and 2 bonds between its H and the face's Ti", "shortest_distances_Å": {"its Si to the face's N": 1.76, "its H to the face's Ti": 1.92}, "its_most_stretched_bond": "Si–H, by 12%", "bader_charge_of_the_bound_molecule_e": 0.1, "binding_energy_eV": {"r²SCAN+rVV10": -1.26, "rev-vdW-DF2": -0.92, "optB88-vdW": -1.0, "spread": "0.34 eV (27%)"}, "vibrations": "calculated", "desorption": {"log10_prefactor_per_second_at_250_C": 19.5, "log10_rate_constant_per_second": {"r²SCAN+rVV10": [5.2, 7.9, 9.8], "rev-vdW-DF2": [9.2, 11.2, 12.5], "optB88-vdW": [8.2, 10.4, 11.8], "spread": [4.0, 3.3, 2.7]}}}, "fastest_reaction_by_r²SCAN+rVV10_at_250_C": {"equation": "SiH₃(nBu) → SiH₂(nBu)* + H*", "doubts": ["Some of these results are doubtful; see the notes after them."], "sort": "scission of its Si–H bond", "lengths_at_its_top_Å": {"Si–H, parting": 3.08}, "bader_charge_of_the_gas's_atoms_at_its_end_e": -1.0, "reaction_energy_eV": {"r²SCAN+rVV10": -0.65, "rev-vdW-DF2": -0.31, "optB88-vdW": -0.51, "spread": "0.34 eV (52%)"}, "vibrations": "calculated", "log10_prefactor_per_second_at_250_C": 14.5, "notes_on_the_results": {"doubts": ["By r²SCAN+rVV10 at 250 °C its H could return within a second, so its rate holds only if that H is carried off."]}}, "other_reactions": [{"equation": "SiH₃(nBu) → C₄H₁₁Si* + H*, by C–H scission, with the H going to the face's N", "doubts": ["Some of these results are doubtful; see the notes after them."], "r²SCAN+rVV10": {"reaction_energy_eV": -0.25}, "notes_on_the_results": {"doubts": ["At 250 °C its product mostly falls back.", "Its reaction energy is that of a lower form of the product, to which no way was calculated."]}}]}, "Si₃N₄": {"cell": "1.16 nm², 105 atoms before the gas, 1×1 k-points and 510 eV", "whole_molecule": {"held_by": "no bond or hydrogen bond, going by distances", "shortest_distances_Å": {"its Si to the face's N": 3.16}, "bader_charge_of_the_bound_molecule_e": -0.03, "binding_energy_eV": {"r²SCAN+rVV10": -0.66, "rev-vdW-DF2": -0.6, "optB88-vdW": -0.81, "HSE06-D3(BJ)": -0.81, "ωB97M-V": -0.77, "spread": "0.21 eV (32%)"}, "vibrations": "calculated", "desorption": {"log10_prefactor_per_second_at_250_C": 17.4, "log10_rate_constant_per_second": {"r²SCAN+rVV10": [10.8, 12.1, 12.9], "rev-vdW-DF2": [11.5, 12.6, "at once"], "optB88-vdW": [9.0, 10.6, 11.7], "HSE06-D3(BJ)": [9.0, 10.6, 11.7], "ωB97M-V": [9.5, 11.0, 12.0], "spread": [2.5, 2.0, null]}}}, "fastest_reaction_by_r²SCAN+rVV10_at_250_C": {"equation": "N–H* + SiH₃(nBu) → N–SiH₂(nBu)* + H₂", "sort": "exchange of its H with the face's N–H", "lengths_at_its_top_Å": {"N–H, parting": 1.21, "Si–H, parting": 1.87, "H–H, forming": 1.17, "Si–N, forming": 1.85}, "reaction_energy_with_the_by_product_in_the_gas_eV": {"r²SCAN+rVV10": -0.86, "rev-vdW-DF2": -0.82, "optB88-vdW": -1.02, "HSE06-D3(BJ)": -0.96, "ωB97M-V": -0.95, "spread": "0.20 eV (23%)"}, "desorption_barrier_of_the_by_product_eV": {"r²SCAN+rVV10": 0.07, "rev-vdW-DF2": 0.06, "optB88-vdW": 0.08, "HSE06-D3(BJ)": 0.08, "ωB97M-V": 0.08, "spread": "0.02 eV"}, "vibrations": "calculated", "log10_prefactor_per_second_at_250_C": 11.6}}}, "inhibitor_layers": {"TiN(100)": {"form": "a layer of SiC₄H₁₁ from SiH₃(nBu), held by Si–Ti bonds (SiH₃(nBu) → SiC₄H₁₁* + ½ H₂)", "doubts": ["Some of these results are doubtful; see the notes after them."], "molecules_in_the_cell": 10, "molecules_per_nm2": 5.6, "height_Å": 8.3, "bonds_to_the_face": {"Si–Ti": {"for_each_molecule": 2.0, "mean_Å": 2.83}}, "share_of_the_face_hidden_from_above": 1.0, "widest_opening_from_above_Å": 0.1, "widest_opening_with_one_missing_Å": 0.5, "energy_of_adding_the_first_eV": {"r²SCAN+rVV10": -0.76, "rev-vdW-DF2": -0.56, "optB88-vdW": -0.68, "spread": "0.20 eV (26%)"}, "notes_on_the_results": {"doubts": ["At 200 °C, with the inhibitor at 100 Pa and what it gives off at 0.1 Pa, this layer's free energy is up to 1.8 eV a cell above that of a layer of 4 molecules, by r²SCAN+rVV10 and a lone molecule's thermal terms. So it would fill only with more of the inhibitor, or less of that gas.", "The program warned of the cell with 6 molecules (density in vacuum).", "The program warned of the cell with 7 molecules (density in vacuum).", "The program warned of the cell with 8 molecules (density in vacuum).", "The program warned of the cell with 9 molecules (density in vacuum).", "The program warned of the cell with 10 molecules (density in vacuum).", "The program warned of the cell with 11 molecules (density in vacuum)."]}}, "Si₃N₄": {"no_layer": "No layer was built, since by r²SCAN+rVV10 the whole molecule leaves within a second even at 100 °C, and no reaction that was found would leave a lasting product within an hour at 1 kPa and up to 400 °C."}}, "precursor_on_a_full_layer": {"TiN(100)": {"cell": "1.78 nm², with 320 atoms in the slab and its layer, 2×2 k-points and a cutoff of 540 eV", "not_searched": ["The clean face's reaction Ru(tmm)(CO)₃ → C₇H₅O₃Ru* + H*, by C–H scission, with the H going to the face's N wasn't searched here.", "The clean face's reaction Ru(tmm)(CO)₃ → RuC₇H₆O₃*, with new covalent bonds wasn't searched here."], "whole_molecule": {"held_by": "no bond or hydrogen bond, going by distances", "shortest_distances_Å": {"its O to an inhibitor's H": 2.54}, "height_of_its_Ru_above_the_undisturbed_layer's_highest_heavy_atom_Å": 3.9, "bader_charge_of_the_bound_molecule_e": -0.02, "binding_energy_eV": {"r²SCAN+rVV10": -0.3, "rev-vdW-DF2": -0.26, "optB88-vdW": -0.42, "spread": "0.16 eV (53%)"}, "vibrations": "estimated", "desorption": {"log10_rate_constant_per_second": {"r²SCAN+rVV10": ["at once", "at once", "at once"], "rev-vdW-DF2": ["at once", "at once", "at once"], "optB88-vdW": ["at once", "at once", "at once"]}}}}}, "precursor_on_a_layer_with_one_molecule_missing": {"TiN(100)": {"cell": "1.78 nm², with 304 atoms in the slab and its layer, 2×2 k-points and a cutoff of 540 eV", "not_searched": ["The clean face's reaction Ru(tmm)(CO)₃ → C₇H₅O₃Ru* + H*, by C–H scission, with the H going to the face's N wasn't searched here.", "The clean face's reaction Ru(tmm)(CO)₃ → RuC₇H₆O₃*, with new covalent bonds wasn't searched here."], "whole_molecule": {"held_by": "no bond or hydrogen bond, going by distances", "shortest_distances_Å": {"its H to an inhibitor's H": 2.23}, "height_of_its_Ru_above_the_undisturbed_layer's_highest_heavy_atom_Å": 1.9, "bader_charge_of_the_bound_molecule_e": -0.02, "binding_energy_eV": {"r²SCAN+rVV10": -0.53, "rev-vdW-DF2": -0.47, "optB88-vdW": -0.72, "spread": "0.25 eV (47%)"}, "vibrations": "estimated", "desorption": {"log10_rate_constant_per_second": {"r²SCAN+rVV10": [12.6, "at once", "at once"], "rev-vdW-DF2": ["at once", "at once", "at once"], "optB88-vdW": [10.4, 11.7, 12.7]}}}, "fastest_reaction_by_r²SCAN+rVV10_at_250_C": {"equation": "Ru(tmm)(CO)₃ → Ru(tmm)(CO)₂* + CO*", "doubts": ["Some of these results are doubtful; see the notes after them."], "sort": "scission of its Ru–CO bond", "lengths_at_its_top_Å": {"Ru–C, parting": 3.07}, "reaction_energy_eV": {"r²SCAN+rVV10": 1.24, "rev-vdW-DF2": 1.32, "optB88-vdW": 1.15, "spread": "0.17 eV (14%)"}, "vibrations": "estimated", "log10_prefactor_per_second_at_250_C": 13.1, "notes_on_the_results": {"doubts": ["By r²SCAN+rVV10 at 250 °C its product mostly falls back, so its rate rests on the assumed further step, and would be higher if that is quicker, as when its parts move apart on the metal or one of them desorbs.", "Its saddle wasn't followed down to the reactants and the products.", "Other bonds changed too, or an inhibitor was pushed up, and the energies include that."]}}}}, "comparison": {"about": "These are calculated steps on ideal slabs, and no forecast of whether or where a film grows, even where the methods agree. A rule that we built on such steps called 22 of 50 published cases of selective deposition rightly (44%), where always saying “no selectivity” gets 25. What follows comes from the same states as the rates above. The precursor's uptake is how often an empty site gains it for at least a second. Where the bound molecule stays that long, every collision is assumed to count, less any that a calculated saddle before that state turns back. Otherwise it's the collisions times the chance of its likeliest reaction that leaves its central atom there. It has a range where a product can fall back or carry that atom off, or where the whole molecule, if it ignored its neighbours, would fill most sites but leaves within a second, as the further step that uses that state up takes a second or no time. Where r²SCAN+rVV10 has a by-product leave within that second, its calculated exit is the further step, and gives no range. By our own criterion the inhibitor stays where a lone molecule takes the layer's form within 100 s at 100 Pa, and then can't return to the gas within a second. A form that loses an H to a metal, or an acidic one to a bare metallic nitride's N or a metal's adsorbed O (whose hop to the metal is assumed), stays instead unless it's over 0.2 eV uphill in free energy, with that H adsorbed or gone as H₂ at 0.1 Pa, and always where we lack the H's energy. The layer is then taken to be complete, unless heat removes one of its molecules, or takes one over the top of a scission on a metal (other than a β hydrogen's), within a second, which may only thin it, and the precursor then has no rate. Nor has it where a form that wouldn't last crosses such a top, or loses one of two fragments other than H, sooner than it returns to the gas. Otherwise, where no form stays the surface is taken to be clean, though a few molecules may still break there, and where only another form does, whose layer wasn't calculated, the precursor has no rate. A layer is full by our own cut-off on what a further molecule gains, and a missing molecule's site is as it was before the inhibitor came. Further bonds, cross-links and reactions of a molecule's leftover ligands are left out, and only a few sorts of loss were searched. A form that has given off a by-product is assumed not to return, though on a hydroxylated oxide it might, by taking a neighbouring OH's proton.", "the_inhibitor's_fate": {"TiN(100)": {"note": "These leave out its decomposition, which has no calculated rate.", "r²SCAN+rVV10": ["stays but may not fill its layer", "stays but may not fill its layer", "stays but may not fill its layer"], "rev-vdW-DF2": ["stays but may not fill its layer", "stays but may not fill its layer", "stays only if its by-product can't return"], "optB88-vdW": ["stays but may not fill its layer", "stays but may not fill its layer", "stays but may not fill its layer"]}, "Si₃N₄": {"r²SCAN+rVV10": ["reacts too slowly to stay", "reacts too slowly to stay", "reacts too slowly to stay"], "rev-vdW-DF2": ["reacts too slowly to stay", "reacts too slowly to stay", "reacts too slowly to stay"], "optB88-vdW": ["reacts too slowly to stay", "reacts too slowly to stay", "reacts too slowly to stay"], "HSE06-D3(BJ)": ["reacts too slowly to stay", "reacts too slowly to stay", "reacts too slowly to stay"], "ωB97M-V": ["reacts too slowly to stay", "reacts too slowly to stay", "reacts too slowly to stay"]}}, "log10_of_the_precursor's_uptake_on_TiN(100)_over_that_on_Si₃N₄": {"without the inhibitor": {"r²SCAN+rVV10": ["9.8 to 14.6", "7.6 to 13.8", "4.3 to 12.1"], "rev-vdW-DF2": ["6.8 to 14.6", "3.6 to 12.0", "0.9 to 9.7"], "optB88-vdW": ["6.6 to 12.8", "3.6 to 11.2", "0.9 to 9.0"], "spread": [3.2, 4.0, 3.4]}}, "at_250_C": {"the inhibitor": "By r²SCAN+rVV10, on TiN(100) the inhibitor stays but may not fill its layer, and on Si₃N₄ it reacts too slowly to stay. On TiN(100) the layer's form lasts only if the H that it loses is carried off. On TiN(100) the full layer's free energy is up to 2.2 eV a cell above that of 4 of its 10 molecules, with its by-product at 0.1 Pa, so it may not fill. On TiN(100) each of its molecules keeps a reactive group on its Si, whose further reactions are left out. On TiN(100) no rate is given for the layer's loss by heat or H₂.", "without the inhibitor": "By r²SCAN+rVV10, on TiN(100) the precursor is taken up by reacting (Ru(tmm)(CO)₃ → Ru(tmm)(CO)₂* + CO*), at about 10^3 s⁻¹, or at about 10^4 s⁻¹ if the product of another path (Ru(tmm)(CO)₃ → RuC₇H₆O₃*, with new covalent bonds), which can fall back, is used up at once. On Si₃N₄ the precursor is taken up by reacting (Ru(tmm)(CO)₃ → Ru(tmm)(CO)₂* + CO), at about 10^-10 s⁻¹, or at about 10^-5 s⁻¹ if the product of another path (N–H* + Ru(tmm)(CO)₃ → N–Ru(CO)₃(tmm·H)*), which can fall back, is used up at once. Its calculated uptake is at least tenfold faster on TiN(100) by all 3 methods."}}, "run_times": {"about": "Measured hours of all the calculations that this pair draws on, most of which other records share. A card is a GPU.", "programs": ["dft", "dft", "PET-MAD-S 1.6.0", "simple-dftd3 1.7"], "r²SCAN+rVV10": {"core_hours": 1200.41}, "rev-vdW-DF2": {"core_hours": 165.92}, "optB88-vdW": {"core_hours": 176.22}, "HSE06-D3(BJ)": {"core_hours": 13.09, "card_hours": 0.06}, "ωB97M-V": {"core_hours": 25.21, "card_hours": 0.11}, "searches, and other runs": {"core_hours": 607.97, "card_hours": 0.21}}}